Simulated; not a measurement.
{"formula": "Zr3Co2Zn", "space_group": "P4/mmm", "property": "altermagnetism and spin splitting", "method": {"name": "r²SCAN", "program": "dft", "known_error": "Its classing of a given order agreed with a second analysis for all 137 antiferromagnets in our tests, so it is as sure as the calculated order and structure."}, "notes": ["The remaining notes are on the crystal's structure and ground state.", "r²SCAN puts the magnetic metals Cr, Fe and Co too low in energy beside many of their compounds, so one that has been made can seem unstable, most of all where that element is among its competing phases.", "r²SCAN can give a metal moments that are too large, or that the real one lacks, and can choose the wrong order."], "structure": {"cell": {"a": 3.229, "c": 9.872}, "sites": [["Zr", "1a", 0, 0, 0], ["Zr", "2g", 0, 0, 0.324], ["Co", "2h", 0.5, 0.5, 0.1642], ["Zn", "1d", 0.5, 0.5, 0.5]], "relaxed_in": "r²SCAN", "starting_structure": "a calculated one from the Alexandria database"}, "values": {"is_altermagnet": false, "largest_spin_moment_within_a_sphere_μB": 1.56}, "ground_state": {"method": "r²SCAN", "program": "dft", "energy_above_hull_meV_per_atom": 10, "magnetic_order": "antiferromagnetic"}, "notes_on_the_results": {"notes": ["In the calculated order, spins are parallel out to 6.46 Å, and opposed in all of the Co–Co pairs at 6.63 Å and in none at 7.22 Å. The real crystal's pattern can be another.", "It isn't an altermagnet, since a translation takes one spin's atoms to the other's, which makes the two spins' bands the same at every k-point. None of the orders that were searched is one."]}}